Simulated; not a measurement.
{"formula": "Ni5O8", "space_group": "R-3m", "property": "magnetic ground state among collinear orders", "method": {"name": "r²SCAN+U (U = 2.4 eV on Ni)", "program": "dft", "known_error": "On oxides and halides with a U in our tests, it told rightly whether a magnet has a net moment or is an antiferromagnet in 158 of 184, missed measured ordered moments by 0.3 μB on average, and gave an order to 10 of 11 that really have none. Its competing phases and elements may have used one too. Put on one zero, their energies agreed within 0.13 meV per atom in nine of ten, but about one magnetic run in fifty ended in another state."}, "notes": ["The moments are spins alone, and a site's is that within a sphere whose radius is about 0.4 of its atom's shortest bond.", "A label such as Ni1 counts that element's sites, in the structure's order.", "In our tests on oxides of divalent Mn or Ni, the gap in r²SCAN with a U was mostly too narrow, by up to 1.8 eV."], "caution": "Some of these results are doubtful; see the notes after them.", "structure": {"cell": {"a": 5.65, "c": 14.461}, "sites": [["Ni", "3a", 0, 0, 0], ["Ni", "3b", 0, 0, 0.5], ["Ni", "9d", 0.5, 0, 0.5], ["O", "6c", 0, 0, 0.2322], ["O", "18h", 0.1537, 0.8463, 0.0973]], "relaxed_in": "r²SCAN+U (U = 2.4 eV on Ni)", "starting_structure": "a calculated one, made by putting other elements into a structure from the Materials Project or the Crystallography Open Database and relaxing it with the learned potential PET-OMat"}, "values": {"magnetic_order": "ferrimagnetic", "kind_of_order_is_decided_in_this_method": true, "net_moment_μB_per_formula_unit": 0.0, "site_moments_μB": {"Ni1": 1.67, "Ni2": -1.66}, "list_of_orders": [{"order": "the ground state's order (spins opposed in all of the Ni1–Ni2 pairs at 4.07 Å and none of the Ni2–Ni2 pairs at 5.84 Å)", "energy_meV_per_magnetic_atom": -104}, {"order": "spins opposed in 2/3 of the Ni1–Ni2 pairs at 4.07 Å and 2/3 of the Ni2–Ni2 pairs at 5.84 Å", "energy_meV_per_magnetic_atom": -74}, {"order": "spins opposed in half of the Ni1–Ni2 pairs at 4.07 Å and all of the Ni2–Ni2 pairs at 5.84 Å", "energy_meV_per_magnetic_atom": -56}, {"order": "parallel spins", "energy_meV_per_magnetic_atom": 0}]}, "ground_state": {"method": "r²SCAN+U", "program": "dft", "energy_above_hull_meV_per_atom": 59}, "notes_on_the_results": {"notes": ["By their coarse meshes of k-points, the list's energies can be several meV off.", "Its opposed Ni moments are equal, as in an antiferromagnet, and it counts as ferrimagnetic only because no symmetry relates their sites. Spins are opposed in all of the Ni1–Ni2 pairs at 4.06 Å and in none of the Ni1–Ni1 pairs at 5.65 Å. The pairs that O bridges at over 140° are Ni–O–Ni at 4.06 Å (167°), all opposed.", "This is the lowest state found from 13 collinear starts. The list's distances and energies, per magnetic atom, are from rougher runs with fewer k-points, on the structure relaxed from parallel spins. With the two compared states relaxed and with the full k-points, this state lies 106 meV per magnetic atom below parallel spins. The list leaves out further states, from −55 up. In the list, the state at 0 is a metal. The atoms that count as magnetic here are 2/5 of the Ni."]}}